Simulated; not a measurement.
{"formula": "CdZn3Se4", "space_group": "P-4m2", "property": "point defect", "of": {"defect": "Zn on Cd's site"}, "method": {"name": "HSE06 supercell at one k-point, with the atoms held where r²SCAN+rVV10 left them after a search in PBEsol, and corrected for its size", "program": "VASP 6.6.1, with our DFT code for the band gap and the permittivities, and pydefect 0.10.1 for the correction", "known_error": "This sort of defect wasn't checked systematically, but donors' levels deeper than 0.1 eV were 0.3 eV from measured ones on average, and anion vacancies' 0.5 eV."}, "notes": ["Charges from +2 to −2 were calculated, in a supercell of 64 atoms whose images lie 11.5 Å apart. There, at one mean-value k-point, away from Γ, VASP relaxed 14 defect structures with PBEsol, and then, with r²SCAN+rVV10, the best at each charge that the defect held. A relaxation stops, often at its first step in the second functional, once it is predicted to gain under 4 meV more in the first or 8 meV in the second, and that gain is counted. One that runs out of steps may have up to 50 meV left. The size correction (after Kumagai and Oba) uses a static permittivity of 9.5 to 9.6 by axis.", "VASP then ran HSE06 on one of the defect's structures and on the perfect cell, with the atoms held. Those are the states that were stable in r²SCAN or might become so, and the hybrid hasn't tested any other charge. The valence-band top is the perfect cell's highest level, moved by r²SCAN's step from its k-point to the true top, and the gap of 2.1 eV is HSE06's by our DFT code.", "An electron that might trap itself beside it wasn't sought. Only the nearest neighbours are listed, so longer bonds may be left out.", "The remaining notes are on the crystal's structure and ground state.", "The gap in r²SCAN+rVV10 is typically 20 to 30% too narrow, by our tests."], "values": {"host_band_gap_eV": 2.11, "stable_charges": [0], "transition_levels": []}, "structure": {"cell": {"a": 4.051, "c": 11.604}, "sites": [["Cd", "1a", 0, 0, 0], ["Zn", "1d", 0, 0, 0.5], ["Zn", "2f", 0.5, 0.5, 0.2616], ["Se", "2g", 0, 0.5, 0.1432], ["Se", "2g", 0, 0.5, 0.6192]], "relaxed_in": "r²SCAN+rVV10", "starting_structure": "a calculated one from the Alexandria database"}, "ground_state": {"method": "r²SCAN+rVV10", "program": "our DFT code", "energy_above_hull_meV_per_atom": 10, "magnetic_order": "none"}, "notes_on_the_results": {"notes": ["The defect is neutral at every Fermi level, with no level found in the gap. No positive state was found to be stable in the gap. No negative state was found to be stable in the gap.", "Counting from the valence-band top, the study from r²SCAN+rVV10's energies, in the same gap, has no level in the gap.", "At a charge of 0, it has 4 Se at 2.47 Å, where Cd had 4 Se at 2.62 Å."]}, "run_times": {"this_property": ["Our DFT code, r²SCAN single point, 2 runs (8 atoms): 9 s (50 k-points) and 14 s (196 k-points) on 4 vCPUs (AMD EPYC).", "Our DFT code, r²SCAN single point with band energies, 3 runs (8 atoms): from 7 s (50 k-points, bands at 3 k-points) to 16 s (50 k-points, bands at 58 k-points) on 4 vCPUs (AMD EPYC), summing to 33 s.", "Our DFT code, HSE06 single point (8 atoms, 50 k-points): 25 s on 16 vCPUs (AMD EPYC).", "Our DFT code, r²SCAN DFPT Γ-point phonons, permittivity and Born charges with their ground state (8 atoms, 100 k-points, 324-point k-mesh for the density and further k-points of its own for the field's response): 54 s on 16 vCPUs (AMD EPYC).", "pydefect, finite-size charge corrections, 14 runs: 2 to 3 s each on 4 vCPUs (AMD EPYC), summing to 38 s.", "Its runs, timed or not, include those on the perfect crystal, and the semilocal search for the defect's structures."]}}